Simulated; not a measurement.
{"series": "Layers of dmpd* (dmpd is 2,4-dimethylpentadienyl, C7H11), on the faces of conductors", "what_changes": "the face", "about": "These values are gathered from the members' own records, and the series may have further members that aren't given here. A pair of members is compared in the methods that have both. The methods disagree on it if two put it in opposite orders, each by more than any stated margin, and it's otherwise too close to tell if one is within that margin. Signs are counted likewise. A percentage is null where the mean size is within the margin. Agreement between methods doesn't show that they're right.", "quantities": [{"quantity": "the rise in the mean energy of a copy from a lone one to 1.5 a nm², with the layer's energy taken as linear between the calculated counts, in eV", "methods_and_checks": ["Plane-wave PAW DFT. rev-vdW-DF2 made the structures and vibrations, from starts that learned potentials proposed, and r²SCAN+rVV10, optB88-vdW and RPBE are single points on those structures. optB88-vdW is close kin to rev-vdW-DF2, so their agreement shows little. RPBE has no dispersion, so it binds large fragments too weakly, to the slab and to each other. A star marks what is adsorbed. Energies are electronic, with no zero-point energy unless they say so. PET-MAD ran with D3 dispersion. Each layer is the lowest that was found with every copy whole and touching the slab, and with no atom of the slab over about 1.8 Å from its site. It has to repeat with the cell, so an order that doesn't fit is missed. Copies may not come within bonding distance, of about 1.25 single bonds, except by metal, Si or B atoms, or as bare P. Nothing here tests a layer against breaking up, or against a compound of the film. Against the 7 densest layers seen in vacuum on Ru and Rh, the mean absolute error was 0.10 of a layer (17% of the mean size) in rev-vdW-DF2, 0.14 (23%) in r²SCAN+rVV10, 0.10 (17%) in optB88-vdW and 0.08 (14%) in RPBE. Ours end where one more molecule binds by under 30 kT, partly at assumed temperatures, and Cl's and Br's were 56% and 31% too dense in rev-vdW-DF2, though slow sticking may limit the measured ones. Against 2 measured falls of binding with coverage on Ru, the mean absolute error was 0.18 eV (41% of the mean size) in rev-vdW-DF2, 0.15 (34%) in r²SCAN+rVV10, 0.18 (40%) in optB88-vdW and 0.07 (16%) in RPBE. So rev-vdW-DF2 met our pass mark (20% in the layers, and 0.2 eV and 50% in the falls). No measured case was of a large ligand, or on Mo or a compound."], "members": [{"member": "Ru(0001)", "rev-vdW-DF2": 0.24, "r²SCAN+rVV10": 0.26, "optB88-vdW": 0.21, "RPBE": 0.29}, {"member": "Ru(10-11)", "rev-vdW-DF2": 0.17, "r²SCAN+rVV10": 0.18, "optB88-vdW": 0.16, "RPBE": 0.24}, {"member": "Ru(10-15)", "r²SCAN+rVV10": 0.48, "optB88-vdW": 0.4, "RPBE": 0.62}]}]}